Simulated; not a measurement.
{"formula": "B4C", "space_group": "Cm", "property": "a dopant's or impurity's charge states, levels and formation energy", "of": {"defect": "interstitial Mn"}, "series": ["Guests between the atoms in B4C (Cm)", "Mn between the atoms in different crystals"], "results": {"r²SCAN": {"method": {"name": "r²SCAN supercell at one k-point, searched from several starting structures in PBEsol, corrected for its size, and set against HSE06's band edges, with the energies of the states that are stable or nearly so from a larger supercell of 315 atoms", "program": "VASP 6.6.1 for the supercells and the alignment of the band edges, and our DFT code for the host's permittivities, gap in HSE06 and competing phases, with our own scripts for the search, the relaxations and the size correction", "known_error": "As it's run here, against 10 measured levels of interstitials (all in Si or Ge), this method was 0.08 eV off on average, or 7% of the gap (18% at worst), where guessing mid-gap is 27% off. Any that it didn't find in the gap (2) count as at its edge. That passed our mark. The tests of the method as it's run here weren't blind: the calculation, and our rules for which values count, were refined after results on those cases had been seen, though nothing was fitted to them. Formation energies were checked only for 8 interstitial 3d metals in Si, and were 0.43 eV (16%) from measured ones on average, and mostly too low.", "formation_energies": "They are VASP's, all lowered by 0.08 eV, which is our DFT code's difference from it on single points at a charge of 0, each with its own elements. That is because VASP's PAW files here are lighter."}, "values": {"host_band_gap_in_HSE06_eV": 3.8, "stable_charges": [2, 1, 0, -1, -2], "transition_levels": [{"charges": "+2/+1", "above_valence_band_eV": 1.14, "below_conduction_band_eV": 2.66}, {"charges": "+1/0", "above_valence_band_eV": 1.81, "below_conduction_band_eV": 1.98}, {"charges": "0/-1", "above_valence_band_eV": 2.76, "below_conduction_band_eV": 1.04}, {"charges": "-1/-2", "above_valence_band_eV": 3.36, "below_conduction_band_eV": 0.44}], "formation_energy_with_fermi_level_at_valence_band_top_eV": {"+3": 2.12, "+2": 2.02, "+1": 3.16, "0": 4.97, "-1": 7.73, "-2": 11.09, "-3": 15.13}, "formation_energy_with_fermi_level_in_mid_gap_eV": 4.97, "growth_for_these_energies": {"favours_the_defect": "most", "chemical_potentials_from_elements_at_0_K_eV": {"Mn": -0.91}, "in_equilibrium_with": ["elemental C", "solid MnB from the Materials Project"]}, "unpaired_electrons": {"+2": 5, "+1": 4, "0": 3, "-1": 2, "-2": 1}, "capture_of_a_carrier": {"charge_before": 1, "captures": "electron", "zero_phonon_line_eV": 1.98, "relaxation_energy_eV": 0.18, "mean_phonon_energy_meV": 88, "huang_rhys_factor": 2.1, "classical_barrier_to_nonradiative_capture_eV": 4.5, "emission_peak_if_radiative_eV": 1.8, "emission_width_at_300_K_eV": 0.31}}, "bader_charges": {"method": "Bader's partition of r²SCAN's density in our DFT code, on VASP's structures and spins, in units of e. They are usually much smaller than formal charges.", "by_the_cell's_charge": {"+2": {"guest": 1.08, "nearest_neighbours": [{"element": "B", "count": 9, "mean_charge": 0.38, "in_the_perfect_crystal": 0.6}, {"element": "C", "count": 2, "mean_charge": -2.55, "in_the_perfect_crystal": -2.64}]}, "+1": {"guest": 0.81, "nearest_neighbours": [{"element": "B", "count": 9, "mean_charge": 0.37, "in_the_perfect_crystal": 0.6}, {"element": "C", "count": 2, "mean_charge": -2.54, "in_the_perfect_crystal": -2.64}]}, "0": {"guest": 0.6, "nearest_neighbours": [{"element": "B", "count": 9, "mean_charge": 0.42, "in_the_perfect_crystal": 0.6}, {"element": "C", "count": 2, "mean_charge": -2.57, "in_the_perfect_crystal": -2.64}]}, "−1": {"guest": 0.61, "nearest_neighbours": [{"element": "B", "count": 8, "mean_charge": 0.51, "in_the_perfect_crystal": 0.71}, {"element": "C", "count": 3, "mean_charge": -2.41, "in_the_perfect_crystal": -2.45}]}, "−2": {"guest": 0.5, "nearest_neighbours": [{"element": "B", "count": 10, "mean_charge": 0.43, "in_the_perfect_crystal": 0.63}, {"element": "C", "count": 1, "mean_charge": -2.68, "in_the_perfect_crystal": -2.66}]}}}, "second_code": {"method": "Our DFT code repeated the stable states in r²SCAN as single points on VASP's structures and spins, with its own PAW files and its own energies of the elements. It then searched each for a lower electronic state, with the spin free and the atoms held. The structures, the band edges, any change in a larger supercell and any hydrogen-like estimate are taken from the first calculation, so those aren't checked.", "levels_above_valence_band": {"(+2/+1)": {"VASP_eV": 1.14, "dft_eV": 1.13, "difference_as_percent_of_the_gap": -0.2}, "(+1/0)": {"VASP_eV": 1.81, "dft_eV": 1.79, "difference_as_percent_of_the_gap": -0.5}, "(0/−1)": {"VASP_eV": 2.76, "dft_eV": 2.73, "difference_as_percent_of_the_gap": -0.8}, "(−1/−2)": {"VASP_eV": 3.36, "dft_eV": 3.32, "difference_as_percent_of_the_gap": -1.1}}, "formation_energy_from_the_elements_in_mid_gap": {"VASP_eV": 4.14, "dft_eV": 4.06, "difference_as_percent": -1.9}, "search_by_charge": {"+2": "It found no state more than 0.05 eV lower.", "+1": "It found no state more than 0.05 eV lower.", "0": "It found no state more than 0.05 eV lower.", "−1": "It found no state more than 0.05 eV lower.", "−2": "It found no state more than 0.05 eV lower."}}}, "HSE06": {"method": {"name": "HSE06 supercell at one k-point, with the atoms relaxed from where r²SCAN left them after a search in PBEsol, and also from where the other hybrid did, and corrected for its size, with r²SCAN's changes of energy in a larger supercell of 315 atoms", "program": "Our DFT code, after the semilocal runs in VASP 6.6.1, with our own scripts for the search, the relaxations and the size correction", "known_error": "As it's run here, against 9 measured levels of interstitials (all in Si or Ge), this method was 0.13 eV off on average, or 12% of the gap (28% at worst), where guessing mid-gap is 26% off. Any that it didn't find in the gap (2) count as at its edge. That missed our pass mark, since it lacked over a fifth of the levels. It gave no value for 1 more. The tests of the method as it's run here weren't blind: the calculation, and our rules for which values count, were refined after results on those cases had been seen, though nothing was fitted to them."}, "values": {"host_band_gap_eV": 3.81, "stable_charges": [2, 1, 0, -1, -2], "transition_levels": [{"charges": "+2/+1", "above_valence_band_eV": 1.27, "below_conduction_band_eV": 2.53}, {"charges": "+1/0", "above_valence_band_eV": 1.97, "below_conduction_band_eV": 1.83}, {"charges": "0/-1", "above_valence_band_eV": 2.88, "below_conduction_band_eV": 0.92}, {"charges": "-1/-2", "above_valence_band_eV": 3.46, "below_conduction_band_eV": 0.35}], "capture_of_a_carrier": {"charge_before": 0, "captures": "hole", "zero_phonon_line_eV": 1.97, "relaxation_energy_eV": 0.22, "mean_phonon_energy_meV": 93, "huang_rhys_factor": 2.4, "classical_barrier_to_nonradiative_capture_eV": 3.5, "emission_peak_if_radiative_eV": 1.75, "emission_width_at_300_K_eV": 0.35}}}, "DD-RSH-CAM": {"method": {"name": "DD-RSH-CAM supercell at one k-point, with the atoms relaxed from where r²SCAN left them after a search in PBEsol, and corrected for its size, with r²SCAN's changes of energy in a larger supercell of 315 atoms", "program": "Our DFT code, after the semilocal runs in VASP 6.6.1, with our own scripts for the search, the relaxations and the size correction", "known_error": "As it's run here, against 9 measured levels of interstitials (all in Si or Ge), this method was 0.23 eV off on average, or 20% of the gap (54% at worst), and mostly too high, where guessing mid-gap is 26% off. Any that it didn't find in the gap (2) count as at its edge. That missed our pass mark, since it lacked over a fifth of the levels. It gave no value for 1 more. The tests of the method as it's run here weren't blind: the calculation, and our rules for which values count, were refined after results on those cases had been seen, though nothing was fitted to them."}, "values": {"host_band_gap_eV": 4.02, "stable_charges": [2, 1, 0, -1, -2], "transition_levels": [{"charges": "+2/+1", "above_valence_band_eV": 1.9, "below_conduction_band_eV": 2.12}, {"charges": "+1/0", "above_valence_band_eV": 2.57, "below_conduction_band_eV": 1.44}, {"charges": "0/-1", "above_valence_band_eV": 3.21, "below_conduction_band_eV": 0.8}, {"charges": "-1/-2", "above_valence_band_eV": 3.93, "below_conduction_band_eV": 0.09}], "capture_of_a_carrier": {"charge_before": 2, "captures": "electron", "zero_phonon_line_eV": 2.12, "relaxation_energy_eV": 0.37, "mean_phonon_energy_meV": 57, "huang_rhys_factor": 6.4, "classical_barrier_to_nonradiative_capture_eV": 2.1, "emission_peak_if_radiative_eV": 1.75, "emission_width_at_300_K_eV": 0.38}}}}, "agreement": "The functionals r²SCAN, HSE06 and DD-RSH-CAM agree that this defect can turn positive (a donor level) or negative (an acceptor level), and that it is stable at a charge of +2, +1, 0, −1 and −2. A level counts here however deep it is, and needn't dope the crystal. Of the levels that can be compared, (+2/+1) differs most: r²SCAN, HSE06 and DD-RSH-CAM put it 30%, 33% and 47% of the way up their gaps, and differ by 17% of the gap. These results aren't independent: the hybrids start from r²SCAN's structures and spins, or from each other's, and try no other charge, and r²SCAN takes HSE06's band edges.", "formation_energy_from_the_elements_in_mid_gap": {"about": "The guest comes from its element at 0 K, and any atom that it replaces returns to its own, so no compound limits their chemical potentials. The Fermi level is in the middle of HSE06's gap, and each method has its own lowest charge there. The elements have r²SCAN's structures and magnetic orders in each method, but for weak moments and moves worth under 0.05 eV, and any change that r²SCAN found in a larger supercell is added in each. Unless it's noted otherwise, the r²SCAN and rev-vdW-DF2 values are VASP's, shifted by our DFT code's difference from it on single points in r²SCAN. The HSE06 value comes from the same code and supercells as its levels, with no dispersion forces. The rev-vdW-DF2 value comes from single points in VASP on r²SCAN's structures and spins, at each charge within 0.5 eV of the lowest in r²SCAN. HSE06's and rev-vdW-DF2's formation energies haven't been checked against measurements. The charge in mid-gap is 0 in r²SCAN, +1 in HSE06, 0 in rev-vdW-DF2. HSE06's value rests on elemental Mn, and a hybrid is poorly suited to a magnetic metal.", "r²SCAN": {"program": "VASP, shifted towards our DFT code", "charge": 0, "energy_eV": 4.06}, "HSE06": {"program": "our DFT code", "charge": 1, "energy_eV": 4.14, "by_charge_with_fermi_level_at_valence_band_top_eV": {"+2": 0.96, "+1": 2.24, "0": 4.21, "−1": 7.1, "−2": 10.56}}, "rev-vdW-DF2": {"program": "VASP, shifted towards our DFT code", "charge": 0, "energy_eV": 3.83}, "agreement": {"on_the_sign": "they agree", "spread_eV": 0.31, "spread_as_percent_of_the_mean_size": 8}}, "explaining_quantities": {"about": "These are for the first supercell, and the charges that came out stable, except those whose energy is only an estimate. Each functional relaxes from the last one's structure, and stops once it's predicted to gain under 8 meV more (16 in r²SCAN, after its first step), so distances may be a few hundredths of an Å off its own minimum, or still the last one's. One k-point can split bonds that should be equal, by as much as 6% for a soft centre in a narrow gap, and so a splitting of that size doesn't show a real distortion. A guest's move off its site may be false too. Orbitals are Kohn–Sham ones at the supercell's one k-point, which misses the band edges, and count from that functional's own valence-band top with no correction for the cell's charge, so they aren't transition levels. The nearest atoms needn't all be bonded.", "host_band_edges_on_r²SCAN's_structure_with_the_mean_potentials_aligned": {"r²SCAN": {"valence_band_top_eV": 0.0, "conduction_band_bottom_eV": 3.24}, "HSE06": {"valence_band_top_eV": -0.43, "conduction_band_bottom_eV": 3.37}}, "host_static_permittivity_in_r²SCAN_principal_values": [7.3, 8.0, 8.2], "r²SCAN": {"moments_and_shares": "within VASP's atomic spheres", "by_charge": {"+2": {"nearest_atoms_Å": {"B": [2.04, 2.04, 2.06, 2.06, 2.14, 2.14, 2.14, 2.14, 2.38], "C": [2.07, 2.17]}, "largest_move_of_a_host_atom_Å": 0.18, "the_cell's_moment_μB": 5, "moment_on_the_guest_μB": 3.62, "highest_filled_orbital": {"eV": 0.19, "percent_on_the_guest": 40}, "lowest_empty_orbital": {"eV": 1.59, "percent_on_the_guest": 66}}, "+1": {"nearest_atoms_Å": {"B": [2.02, 2.02, 2.05, 2.05, 2.06, 2.13, 2.13, 2.15, 2.15], "C": [2.05, 2.23]}, "largest_move_of_a_host_atom_Å": 0.21, "the_cell's_moment_μB": 4, "moment_on_the_guest_μB": 2.95, "highest_filled_orbital": {"eV": 0.84, "percent_on_the_guest": 54}, "lowest_empty_orbital": {"eV": 1.77, "percent_on_the_guest": 64}}, "0": {"no_atom_moved_in_this_functional": true, "nearest_atoms_Å": {"B": [1.97, 2.01, 2.02, 2.02, 2.02, 2.09, 2.1, 2.12, 2.12], "C": [2.04, 2.22]}, "largest_move_of_a_host_atom_Å": 0.3, "the_cell's_moment_μB": 3, "moment_on_the_guest_μB": 2.17, "highest_filled_orbital": {"eV": 1.44, "percent_on_the_guest": 63}, "lowest_empty_orbital": {"eV": 2.5, "percent_on_the_guest": 48}}, "-1": {"nearest_atoms_Å": {"B": [1.9, 1.95, 2.09, 2.09, 2.15, 2.19, 2.21, 2.25, 2.34], "C": [1.94, 2.21, 2.31]}, "largest_move_of_a_host_atom_Å": 0.36, "the_cell's_moment_μB": 2, "moment_on_the_guest_μB": 1.69, "highest_filled_orbital": {"eV": 1.7, "percent_on_the_guest": 67}, "lowest_empty_orbital": {"eV": 3.09, "percent_on_the_guest": 46}}, "-2": {"nearest_atoms_Å": {"B": [1.93, 1.98, 1.99, 2.06, 2.06, 2.19, 2.2, 2.2, 2.23, 2.24], "C": [2.11, 2.37]}, "largest_move_of_a_host_atom_Å": 0.51, "the_cell's_moment_μB": 1, "moment_on_the_guest_μB": 1.03, "highest_filled_orbital": {"eV": 1.6, "percent_on_the_guest": 47}, "lowest_empty_orbital": {"eV": 2.98, "percent_on_the_guest": 50}}}}, "HSE06": {"moments_and_shares": "Hirshfeld's and Voronoi's, in our DFT code", "by_charge": {"+2": {"nearest_atoms_Å": {"B": [2.04, 2.04, 2.06, 2.07, 2.14, 2.15, 2.15, 2.15, 2.41], "C": [2.06, 2.17]}, "largest_move_of_a_host_atom_Å": 0.2, "the_cell's_moment_μB": 5, "moment_on_the_guest_μB": 3.66, "highest_filled_orbital": {"eV": -0.09, "percent_on_the_guest": 22}, "lowest_empty_orbital": {"eV": 2.6, "percent_on_the_guest": 40}}, "+1": {"nearest_atoms_Å": {"B": [2.03, 2.03, 2.05, 2.05, 2.07, 2.13, 2.13, 2.15, 2.15], "C": [2.04, 2.23]}, "largest_move_of_a_host_atom_Å": 0.21, "the_cell's_moment_μB": 4, "moment_on_the_guest_μB": 2.97, "highest_filled_orbital": {"eV": 0.81, "percent_on_the_guest": 39}, "lowest_empty_orbital": {"eV": 2.8, "percent_on_the_guest": 35}}, "0": {"nearest_atoms_Å": {"B": [1.95, 2.02, 2.03, 2.03, 2.03, 2.1, 2.1, 2.11, 2.12], "C": [2.06, 2.22]}, "largest_move_of_a_host_atom_Å": 0.31, "the_cell's_moment_μB": 3, "moment_on_the_guest_μB": 2.25, "highest_filled_orbital": {"eV": 1.48, "percent_on_the_guest": 46}, "lowest_empty_orbital": {"eV": 3.39, "percent_on_the_guest": 21}}, "-1": {"nearest_atoms_Å": {"B": [1.9, 1.93, 2.09, 2.09, 2.16, 2.19, 2.22, 2.25, 2.35], "C": [1.93, 2.22, 2.31]}, "largest_move_of_a_host_atom_Å": 0.38, "the_cell's_moment_μB": 2, "moment_on_the_guest_μB": 1.77, "highest_filled_orbital": {"eV": 1.75, "percent_on_the_guest": 48}, "lowest_empty_orbital": {"eV": 3.93, "percent_on_the_guest": 16}}, "-2": {"nearest_atoms_Å": {"B": [1.91, 1.99, 1.99, 2.06, 2.06, 2.19, 2.19, 2.2, 2.22, 2.22], "C": [2.1, 2.35]}, "largest_move_of_a_host_atom_Å": 0.52, "the_cell's_moment_μB": 1, "moment_on_the_guest_μB": 1.09, "highest_filled_orbital": {"eV": 1.66, "percent_on_the_guest": 30}, "lowest_empty_orbital": {"eV": 3.73, "percent_on_the_guest": 10}}}}, "DD-RSH-CAM": {"moments_and_shares": "Hirshfeld's and Voronoi's, in our DFT code", "by_charge": {"+2": {"nearest_atoms_Å": {"B": [2.04, 2.05, 2.07, 2.07, 2.15, 2.15, 2.16, 2.17, 2.45], "C": [2.07, 2.19]}, "largest_move_of_a_host_atom_Å": 0.23, "the_cell's_moment_μB": 5, "moment_on_the_guest_μB": 3.89, "highest_filled_orbital": {"eV": -0.35, "percent_on_the_guest": 12}, "lowest_empty_orbital": {"eV": 3.28, "percent_on_the_guest": 25}}, "+1": {"nearest_atoms_Å": {"B": [2.04, 2.04, 2.06, 2.07, 2.09, 2.13, 2.13, 2.16, 2.17], "C": [2.04, 2.24]}, "largest_move_of_a_host_atom_Å": 0.21, "the_cell's_moment_μB": 4, "moment_on_the_guest_μB": 3.38, "highest_filled_orbital": {"eV": 1.26, "percent_on_the_guest": 31}, "lowest_empty_orbital": {"eV": 3.39, "percent_on_the_guest": 23}}, "0": {"nearest_atoms_Å": {"B": [1.97, 2.04, 2.04, 2.04, 2.04, 2.1, 2.1, 2.13, 2.13], "C": [2.05, 2.24]}, "largest_move_of_a_host_atom_Å": 0.32, "the_cell's_moment_μB": 3, "moment_on_the_guest_μB": 2.82, "highest_filled_orbital": {"eV": 2.04, "percent_on_the_guest": 36}, "lowest_empty_orbital": {"eV": 3.81, "percent_on_the_guest": 14}}, "-1": {"nearest_atoms_Å": {"B": [1.92, 1.96, 2.11, 2.11, 2.15, 2.2, 2.22, 2.26, 2.36], "C": [1.95, 2.21, 2.32]}, "largest_move_of_a_host_atom_Å": 0.37, "the_cell's_moment_μB": 2, "moment_on_the_guest_μB": 2.54, "highest_filled_orbital": {"eV": 2.42, "percent_on_the_guest": 33}, "lowest_empty_orbital": {"eV": 4.21, "percent_on_the_guest": 1}}, "-2": {"nearest_atoms_Å": {"B": [1.93, 2.0, 2.0, 2.06, 2.06, 2.19, 2.19, 2.22, 2.22, 2.22], "C": [2.09, 2.35]}, "largest_move_of_a_host_atom_Å": 0.51, "the_cell's_moment_μB": 1, "moment_on_the_guest_μB": 1.8, "highest_filled_orbital": {"eV": 1.94, "percent_on_the_guest": 27}, "lowest_empty_orbital": {"eV": 3.87, "percent_on_the_guest": 10}}}}}, "structure": {"host": {"relaxed_in": "r²SCAN", "relaxed_by": "our DFT code", "cell": {"a": 8.752, "b": 5.594, "c": 5.045, "beta": 118.81}, "sites": [["B", "2a", 0, 0, 0], ["B", "2a", 0.1853, 0, 0.6569], ["B", "2a", 0.3835, 0, 0.6313], ["B", "2a", 0.694, 0, 0.8085], ["B", "4b", 0.0249, 0.1624, 0.324], ["B", "4b", 0.1327, 0.2567, 0.1186], ["B", "4b", 0.251, 0.2543, 0.5142], ["B", "4b", 0.3567, 0.1609, 0.3041], ["C", "2a", 0.1965, 0, 0.9944], ["C", "2a", 0.5729, 0, 0.9234], ["C", "2a", 0.8176, 0, 0.701]], "starting_structure": "a calculated one from the Alexandria database"}, "defect_in_r²SCAN": {"supercell_vectors_Å": [[-4.862, 0.0, 8.841], [-8.752, -5.594, 0.0], [8.752, -5.594, 0.0]], "the_16_nearest_atoms_from_the_guest_by_charge_Å": {"+2": [["B", 1.78, 0.99, 0.07], ["B", 1.78, -0.99, 0.08], ["B", 0.27, 2.04, -0.02], ["B", 0.27, -2.04, -0.03], ["C", -1.09, 0.0, 1.76], ["B", -1.32, 1.43, -0.87], ["B", -1.32, -1.43, -0.87], ["B", -1.26, -1.45, 0.94], ["B", -1.26, 1.45, 0.95], ["C", -1.3, 0.0, -1.73], ["B", 0.02, 0.0, -2.38], ["B", 2.29, 0.0, -1.37], ["B", 2.3, 0.0, 1.56], ["C", 1.41, 0.0, -2.68], ["B", -0.19, 0.0, 3.08], ["C", -0.42, -2.84, -1.39]], "+1": [["B", 1.77, -0.97, 0.01], ["B", 1.77, 0.98, 0.01], ["B", 0.26, -2.03, -0.1], ["B", 0.26, 2.03, -0.09], ["C", -1.11, 0.0, 1.72], ["B", 0.08, -0.01, -2.06], ["B", -1.29, -1.44, 0.89], ["B", -1.29, 1.44, 0.89], ["B", -1.36, 1.4, -0.9], ["B", -1.36, -1.4, -0.91], ["C", -1.37, 0.0, -1.76], ["B", 2.28, 0.0, -1.45], ["B", 2.3, 0.0, 1.51], ["B", -0.21, 0.0, 3.03], ["C", 1.37, 0.0, -2.74], ["B", -0.35, -2.83, 1.39]], "0": [["B", 0.13, 0.01, -1.97], ["B", 1.77, -0.97, 0.03], ["B", 1.77, 0.97, 0.03], ["B", 0.27, -2.0, -0.09], ["B", 0.27, 2.0, -0.08], ["C", -1.08, 0.0, 1.73], ["B", -1.25, -1.42, 0.9], ["B", -1.25, 1.43, 0.9], ["B", -1.32, -1.38, -0.91], ["B", -1.32, 1.38, -0.91], ["C", -1.34, 0.0, -1.77], ["B", 2.29, 0.0, -1.45], ["B", 2.31, 0.0, 1.51], ["B", -0.18, 0.0, 3.03], ["C", 1.38, 0.0, -2.74], ["B", -0.33, -2.84, 1.39]], "-1": [["B", -0.76, -0.13, 1.74], ["C", -1.58, 1.11, -0.18], ["B", -0.99, -1.57, -0.59], ["B", 0.65, -1.07, 1.67], ["B", -0.87, 1.04, -1.59], ["B", 1.05, 0.95, -1.62], ["B", 0.17, -0.52, -2.12], ["C", 1.99, 0.93, -0.27], ["B", 2.07, -0.46, 0.63], ["B", 1.18, -1.91, 0.06], ["C", 0.29, -1.91, -1.27], ["B", -0.79, 1.72, 1.38], ["B", -2.25, -0.52, 0.6], ["C", -2.4, -1.88, -0.26], ["B", 2.07, 2.29, 0.58], ["B", 0.19, 2.37, -2.16]], "-2": [["B", -0.03, 0.0, -1.93], ["B", 1.51, 1.27, 0.17], ["B", 1.51, -1.27, 0.18], ["B", 0.02, -2.06, -0.06], ["B", 0.02, 2.06, -0.06], ["C", -1.25, 0.0, 1.69], ["B", 1.75, 0.0, -1.31], ["B", -1.45, -1.41, 0.86], ["B", -1.45, 1.41, 0.86], ["B", -1.53, 1.35, -0.92], ["B", -1.53, -1.35, -0.92], ["C", -1.54, 0.0, -1.8], ["B", 2.0, 0.0, 1.47], ["C", 1.17, 0.0, -2.79], ["B", -0.4, 0.0, 3.02], ["B", -0.61, -2.85, 1.4]]}}}, "notes": {"on all the methods": ["Charges from +7 to −5 were calculated, in a supercell of 120 atoms whose images lie 10.1 Å apart. There, at one mean-value k-point, away from Γ, VASP relaxed 310 defect structures with PBEsol, and then, with r²SCAN, the best at each charge that the defect held. A relaxation stops, often at its first step in the second functional, once it is predicted to gain under 4 meV more in the first or 8 meV in the second (16 after its first step), and that gain is counted. One that runs out of steps may have up to 50 meV left. The size correction (after Kumagai and Oba) uses a static permittivity of 7.3 to 8.2 by axis. Of the structures in PBEsol, 168 began from random places, at charges of +3, +2, +1, 0, −1, −2 and −3. An earlier best structure at each such charge was also relaxed further in PBEsol, towards a tolerance of 0.2 meV. Where PBEsol left other forms near the best there, the lowest few were relaxed in r²SCAN too. Last, eight in PBEsol began from the best structure of a nearby charge. That stage, with its finds carried to nearby charges, lowered the first supercell's own state by 0.48 eV at +3 and 0.15 eV at −1. Its best at −4 and −5 was so far from stable in PBEsol that it was taken no further.", "Only its likeliest places and some random ones were calculated, so a lower one may have been missed.", "A guest that takes a host atom's site, and leaves that atom between the others, can count as this defect too, but the search often misses such forms. The values aren't compared with those of the two as separate defects, which may cost less.", "Only the nearest neighbours are listed, so longer bonds may be left out.", "Every value leaves out spin–orbit coupling, which in r²SCAN hardly changes the host's gap.", "The host was relaxed with its symmetry kept. On a coarser k-mesh that both codes took, VASP's gap with the supercell's PAW files differs from our DFT code's in HSE06 by −0.003 eV (−0.1%), and in DD-RSH-CAM by −0.001 eV (+0.0%).", "DD-RSH-CAM's share of exact exchange comes from the electronic permittivity in r²SCAN, and wasn't made self-consistent. Fitted to the screening in the random-phase approximation on r²SCAN's bands, its inverse range is 1.51 Å⁻¹.", "The search can still miss a lower structure. In 91 settled defects of a random sample, twelve further random starting structures at each charge that they held lowered the least energy at some Fermi level by over 0.1 eV in 11, in r²SCAN's first supercell. The median of those falls was 0.4 eV (17% of the gap), and the largest 1.9 eV. Counting unstable charges too, 27 of 424 states fell by over 0.1 eV. This record's search had one more round than was tested there, and how often that still misses a structure wasn't measured.", "At a charge of +3 and −1, the search's last stage replaced its earlier state, for a gain of under 0.5 eV. That earlier state could still be the lower in a larger supercell or a hybrid.", "To scale any error here, 0.1 eV is 2.6% of this crystal's gap in HSE06. The tests and other runs of ours that the methods' notes cite mostly used earlier builds of the programs."], "on r²SCAN": ["Aligned by the mean electrostatic potential, HSE06's valence-band top lies 0.43 eV below r²SCAN's, and its conduction-band bottom 0.13 eV above r²SCAN's, whose gap is 3.24 eV with the supercell's settings. Unless it is said below, a deep level stays put while those edges move, so its depth changes by that edge's shift.", "With r²SCAN, VASP also relaxed the states that are stable or nearly so in a larger supercell, of 315 atoms whose images lie 13.3 Å apart, and corrected them likewise. That changed their energies by +0.08 eV at +3, −0.06 eV at +2, −0.05 eV at +1, −0.04 eV at 0, +0.05 eV at −1, 0.00 eV at −2 and +0.01 eV at −3. The results include those changes, while the structures and the relaxation that follows a capture are the first cell's. Any other charge takes the change of the nearest one that was repeated. Counting from the valence-band top, the first cell alone gave (+3/+2) at 0.04 eV; (+2/+1) at 1.12 eV; (+1/0) at 1.81 eV; (0/−1) at 2.66 eV; (−1/−2) at 3.41 eV.", "At a charge of +2, with five unpaired electrons and 81% of the atoms' spin on one Mn, it has 9 B at 2.04 to 2.38 Å and 2 C at 2.07 to 2.17 Å. At a charge of +1, with four unpaired electrons and 80% of the atoms' spin on one Mn, it has 9 B at 2.02 to 2.15 Å and 2 C at 2.05 to 2.23 Å. At a charge of 0, with three unpaired electrons and 79% of the atoms' spin on one Mn, it has 9 B at 1.97 to 2.12 Å and 2 C at 2.04 to 2.22 Å. At a charge of −1, with two unpaired electrons and 81% of the atoms' spin on one Mn, it has 8 B at 1.90 to 2.25 Å and 3 C at 1.94 to 2.31 Å. At a charge of −2, with one unpaired electron and 79% of the atoms' spin on one Mn, it has 10 B at 1.93 to 2.24 Å and 1 C at 2.11 Å.", "From its element at 0 K, whatever else that would form, it costs 0.91 eV less.", "At a charge of +1 the defect can capture an electron from the conduction-band bottom, which frees 1.98 eV. The atoms then move, by 0.5 amu^½ Å in mass-weighted distance, and give 0.18 eV to phonons, so the emission peaks at 1.80 eV. Of that relaxation, 0.04 eV is the correction for the cell's size, mostly for the ions' polarisation beyond it. The motion and its forces are only those within the cell. By the forces that set off that motion, the phonons' mean energy is 88 meV, and so the Huang–Rhys factor is 2.1. That makes the band 0.30 eV wide at half its height in the cold, and 0.31 eV at 300 K. The two states' parabolas cross 4.5 eV up, which is the classical barrier to capture without light. Any error in HSE06's gap passes into these energies. Stiff modes rule the phonons' mean energy, so the Huang–Rhys factor is a lower bound. This isn't the light of a transition within Mn's own d or f shells, which wasn't calculated. In our tests of an earlier version of this method in GaN, emission peaks were 0.15 to 0.9 eV too low, or 4 to 26% of its gap.", "Where Mn has a partly filled d or f shell, its levels are less sure, since r²SCAN misplaces such a shell.", "With the Fermi level at the valence-band top, the formation energy is 3.20 eV at a charge of +4. By these runs that charge is never stable, and in a larger cell the defect may not keep it.", "No formation energy is given at a charge of +5, where the spin that lay lowest in PBEsol had some of its charge in a band, so that the one that was kept may be an excited state.", "The size correction reaches 2.6 eV in the first supercell, so the energy at a charge of +3 is less sure. HSE06 often makes so wide a gap too narrow, by a few tenths of an eV or, in the widest, by over 2 eV, so levels may lie further from one edge or both than is given, and one just inside the true gap may be missed. The edges' error also passes into the formation energies of charged states, and of those with a shallow or localised carrier.", "The chemical potentials rest on energies at 0 K in r²SCAN, by our DFT code, of the elements, the host and any competing phases, each relaxed within its symmetry and searched for lower magnetic states in small cells. Those phases were picked from lists of known and predicted crystals by earlier calculations and learned potentials' estimates, so one may have been missed. Unmeasured cells that seem to be only the host with a little of the guest weren't counted."], "on HSE06": ["Our DFT code then relaxed the perfect cell and 13 of the defect's structures in HSE06, on the same lattice. The perfect cell's atoms hardly moved. The valence-band top and the gap of 3.81 eV are HSE06's by our DFT code for the crystal's own cell, whose atoms were relaxed likewise, but on a k-mesh and with its symmetry kept. That widened the gap by 0.01 eV.", "At each structure's end our DFT code searched for a lower electronic state, with the net spin free. The atoms were held in that search, so it can miss a state that is lower only once they have moved. At a charge of +5 it found a state 1.16 eV lower, with a net moment of 2.0 μB, which isn't counted, since a carrier is in a band or a wide orbital there, which gains too much by exchange with itself in so small a cell.", "At a charge of −3 the defect was also relaxed from the structure and spin that it has in DD-RSH-CAM, which gave no clearly lower state that it holds tightly.", "With r²SCAN, VASP also relaxed the states that are stable or nearly so in a larger supercell, of 315 atoms whose images lie 13.3 Å apart, and corrected them likewise. That changed their energies by +0.08 eV at +3, −0.06 eV at +2, −0.05 eV at +1, −0.04 eV at 0, +0.05 eV at −1, 0.00 eV at −2 and +0.01 eV at −3. HSE06 wasn't run in that cell, and its energies at those charges are given the same changes. Any other charge takes the change of the nearest one that was repeated.", "As the Fermi level rises through the gap, the defect's charge goes from +2 to +1, then 0, then −1, then −2. (+2/+1) lies 1.27 eV above the valence-band top and 2.53 eV below the conduction-band bottom. (+1/0) lies 1.97 eV above the valence-band top and 1.83 eV below the conduction-band bottom. (0/−1) lies 2.88 eV above the valence-band top and 0.92 eV below the conduction-band bottom. (−1/−2) lies 3.46 eV above the valence-band top and 0.35 eV below the conduction-band bottom.", "Counting from the valence-band top, the study from r²SCAN's energies, in HSE06's gap of 3.80 eV on r²SCAN's structure, has (+2/+1) at 1.14 eV; (+1/0) at 1.81 eV; (0/−1) at 2.76 eV; (−1/−2) at 3.36 eV.", "At a charge of +2, with five unpaired electrons and 73% of the atoms' spin on one Mn, it has 9 B at 2.04 to 2.41 Å and 2 C at 2.06 to 2.17 Å. At a charge of +1, with four unpaired electrons and 73% of the atoms' spin on one Mn, it has 9 B at 2.03 to 2.15 Å and 2 C at 2.04 to 2.23 Å. At a charge of 0, with three unpaired electrons and 73% of the atoms' spin on one Mn, it has 9 B at 1.95 to 2.12 Å and 2 C at 2.06 to 2.22 Å. At a charge of −1, with two unpaired electrons and 83% of the atoms' spin on one Mn, it has 8 B at 1.90 to 2.25 Å and 3 C at 1.93 to 2.31 Å. At a charge of −2, with one unpaired electron and 81% of the atoms' spin on one Mn, it has 10 B at 1.91 to 2.22 Å and 1 C at 2.10 Å.", "The defect's own relaxation in HSE06 gained 0.02 eV at +5, 0.02 eV at +4, 0.02 eV at +3, 0.01 eV at +2, 0.01 eV at +1, 0.02 eV at 0, 0.01 eV at −1, 0.01 eV at −2 and 0.02 eV at −3.", "At a charge of 0 the defect can capture a hole from the valence-band top, which frees 1.97 eV. The atoms then move, by 0.6 amu^½ Å in mass-weighted distance, and give 0.22 eV to phonons, so the emission peaks at 1.75 eV. Of that relaxation, 0.04 eV is the correction for the cell's size, mostly for the ions' polarisation beyond it. The motion and its forces are only those within the cell. By the forces that set off that motion, the phonons' mean energy is 93 meV, and so the Huang–Rhys factor is 2.4. That makes the band 0.34 eV wide at half its height in the cold, and 0.35 eV at 300 K. The two states' parabolas cross 3.5 eV up, which is the classical barrier to capture without light. Any error in HSE06's gap passes into these energies. Stiff modes rule the phonons' mean energy, so the Huang–Rhys factor is a lower bound. This isn't the light of a transition within Mn's own d or f shells, which wasn't calculated. This hybrid's light, as it's calculated here, wasn't checked against measurement.", "Where Mn has a partly filled d or f shell, its levels are less sure, since its starting structures and spins come from semilocal functionals, and a hybrid too can misplace such a shell.", "HSE06 often makes so wide a gap too narrow, by a few tenths of an eV or, in the widest, by over 2 eV, so levels may lie further from one edge or both than is given, and one just inside the true gap may be missed."], "on DD-RSH-CAM": ["Our DFT code then relaxed the perfect cell and twelve of the defect's structures in DD-RSH-CAM, on the same lattice. The perfect cell's atoms hardly moved. The valence-band top and the gap of 4.02 eV are DD-RSH-CAM's by our DFT code for the crystal's own cell, whose atoms were relaxed likewise, but on a k-mesh and with its symmetry kept. That narrowed the gap by 0.01 eV. DD-RSH-CAM's share of exact exchange falls from 100% at short range to 15% at long range, which is the inverse of the crystal's electronic permittivity, and is half way between at 0.3 Å.", "At each structure's end our DFT code searched for a lower electronic state, with the net spin free. The atoms were held in that search, so it can miss a state that is lower only once they have moved. At a charge of +5 it found a state 2.30 eV lower, with a net moment of 2.0 μB, which isn't counted, since a carrier is in a band or a wide orbital there, which gains too much by exchange with itself in so small a cell.", "With r²SCAN, VASP also relaxed the states that are stable or nearly so in a larger supercell, of 315 atoms whose images lie 13.3 Å apart, and corrected them likewise. That changed their energies by +0.08 eV at +3, −0.06 eV at +2, −0.05 eV at +1, −0.04 eV at 0, +0.05 eV at −1, 0.00 eV at −2 and +0.01 eV at −3. DD-RSH-CAM wasn't run in that cell, and its energies at those charges are given the same changes. Any other charge takes the change of the nearest one that was repeated.", "As the Fermi level rises through the gap, the defect's charge goes from +2 to +1, then 0, then −1, then −2. (+2/+1) lies 1.90 eV above the valence-band top and 2.12 eV below the conduction-band bottom. (+1/0) lies 2.57 eV above the valence-band top and 1.44 eV below the conduction-band bottom. (0/−1) lies 3.21 eV above the valence-band top and 0.80 eV below the conduction-band bottom. (−1/−2) lies 3.93 eV above the valence-band top and 0.09 eV below the conduction-band bottom.", "Counting from the valence-band top, the study from r²SCAN's energies, in HSE06's gap of 3.8 eV, has (+2/+1) at 1.14 eV; (+1/0) at 1.81 eV; (0/−1) at 2.76 eV; (−1/−2) at 3.36 eV. That puts (+2/+1) 2.66 eV, (+1/0) 1.98 eV, (0/−1) 1.04 eV and (−1/−2) 0.44 eV below HSE06's conduction-band bottom.", "At a charge of +2, with five unpaired electrons and 78% of the atoms' spin on one Mn, it has 9 B at 2.04 to 2.45 Å and 2 C at 2.07 to 2.19 Å. At a charge of +1, with four unpaired electrons and 78% of the atoms' spin on one Mn, it has 9 B at 2.04 to 2.17 Å and 2 C at 2.04 to 2.24 Å. At a charge of 0, with three unpaired electrons and 80% of the atoms' spin on one Mn, it has 9 B at 1.97 to 2.13 Å and 2 C at 2.05 to 2.24 Å. At a charge of −1, with two unpaired electrons and 80% of the atoms' spin on one Mn, it has 8 B at 1.92 to 2.26 Å and 3 C at 1.95 to 2.32 Å. At a charge of −2, with one unpaired electron and 68% of the atoms' spin on one Mn, it has 10 B at 1.93 to 2.22 Å and 2 C at 2.09 to 2.35 Å.", "The defect's own relaxation in DD-RSH-CAM gained 0.04 eV at +5, 0.05 eV at +4, 0.02 eV at +3, 0.04 eV at +2, 0.02 eV at +1, 0.04 eV at 0, 0.03 eV at −1, 0.02 eV at −2 and 0.20 eV at −3.", "At a charge of +2 the defect can capture an electron from the conduction-band bottom, which frees 2.12 eV. The atoms then move, by 1.5 amu^½ Å in mass-weighted distance, and give 0.37 eV to phonons, so the emission peaks at 1.75 eV. By the forces that set off that motion, the phonons' mean energy is 57 meV, and so the Huang–Rhys factor is 6.4. That makes the band 0.34 eV wide at half its height in the cold, and 0.38 eV at 300 K. The two states' parabolas cross 2.1 eV up, which is the classical barrier to capture without light. Any error in DD-RSH-CAM's gap passes into these energies. Stiff modes rule the phonons' mean energy, so the Huang–Rhys factor is a lower bound. This isn't the light of a transition within Mn's own d or f shells, which wasn't calculated. This hybrid's light, as it's calculated here, wasn't checked against measurement.", "Where Mn has a partly filled d or f shell, its levels are less sure, since its starting structures and spins come from semilocal functionals, and a hybrid too can misplace such a shell. That near the conduction-band bottom, and at so high a charge, (−1/−2) may not lie in the gap at all, given the error of the correction for the cell's size."]}, "run_times": ["HSE06 single point, with a search for lower states, in our DFT code (120 atoms): 14 s on one H200.", "HSE06 relaxation, with a search for lower states, in our DFT code (120 atoms): 9 s on one H200.", "HSE06 band edges of the host in our DFT code (15 atoms): 17 s on 16 vCPUs (AMD EPYC).", "HSE06 relaxation of the host's own cell in our DFT code (15 atoms): 28 s on 8 vCPUs (AMD EPYC).", "HSE06 band edges of the host in our DFT code (15 atoms): 174 s on 8 vCPUs (Intel Xeon).", "HSE06 relaxation, with a search for lower states, in our DFT code, 13 runs (121 atoms): 329 to 1,683 s each on 8 vCPUs (AMD EPYC, Intel Xeon).", "DD-RSH-CAM single point, with a search for lower states, in our DFT code (120 atoms): 22 s on one H200.", "DD-RSH-CAM relaxation, with a search for lower states, in our DFT code (120 atoms): 11 s on one H200.", "DD-RSH-CAM band edges of the host in our DFT code (15 atoms): 22 s on 16 vCPUs (AMD EPYC).", "DD-RSH-CAM relaxation of the host's own cell in our DFT code (15 atoms): 44 s on 8 vCPUs (AMD EPYC).", "DD-RSH-CAM band edges of the host in our DFT code (15 atoms): 63 s on 8 vCPUs (AMD EPYC).", "DD-RSH-CAM relaxation, with a search for lower states, in our DFT code, 12 runs (121 atoms): 491 to 1,508 s each on 8 vCPUs (AMD EPYC, Intel Xeon).", "HSE06 single point, with a search for lower states, in our DFT code (121 atoms): 235 s on 8 vCPUs (AMD EPYC).", "DD-RSH-CAM single point, with a search for lower states, in our DFT code (121 atoms): 766 s on 8 vCPUs (AMD EPYC).", "HSE06 single point of a reference in our DFT code (29 atoms): 1,028 s on 8 vCPUs (Intel Xeon).", "r²SCAN single point, with a search for lower states, in our DFT code, 6 runs (120 to 121 atoms): 59 to 114 s each on 8 vCPUs (AMD EPYC, Intel Xeon).", "r²SCAN single point of a reference in our DFT code (29 atoms): 75 s on 8 vCPUs (AMD EPYC)."]}